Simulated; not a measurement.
{"step": "RhCl(CO)2* → RhCl(CO)* + CO*", "covered_by": "CH3*, 6 in the cell, or 6.0 a nm²", "face": "Rh(111)", "about": "Part of a network of reactions for the thermal atomic layer deposition of Rh on itself. The slab was cut from the crystal at rev-vdW-DF2's lattice (a = 3.811 Å), and is 6.6 Å thick, with its lowest 50% of atoms held. In rev-vdW-DF2's tests of this slab with Cl, CO and an adatom, a finer k-mesh than the energies' moved an energy of adsorption by up to 0.01 eV (0.6%), a wider cell (where the site was the same) by 0.04 eV (2.1%), and more held layers by 0.06 eV (3.0%), where the percentages are of those energies' mean size. The clean slab has no moment in rev-vdW-DF2, but r²SCAN+rVV10 has a magnetic state that is 3 meV an atom lower, which isn't used.", "method": "Plane-wave PAW DFT in our DFT code. rev-vdW-DF2 made the structures and vibrations, from starts that learned potentials proposed, and r²SCAN+rVV10, optB88-vdW and RPBE are single points on those structures. optB88-vdW is close kin to rev-vdW-DF2, so their agreement shows little. RPBE has no dispersion, so it binds large fragments too weakly, to the slab and to each other. A star marks what is adsorbed. Energies are electronic, with no zero-point energy unless they say so. PET-MAD ran with D3 dispersion. The slab is Rh64, with its lowest 32 atoms held, in a cell of 1.01 nm² by 22.5 Å, with a dipole correction. Its k-mesh is 2×2 shifted for structures and 3×3 shifted for energies, which are extrapolated from a Gaussian smearing of 0.2 eV. Each energy had a search for lower electronic states. rev-vdW-DF2's also tested for a magnet, and the other methods have spin only where it found one. In a bond or a structure the slab's atoms are marked (s) and the layer's (l), and z is from the slab's highest atom under the layer alone. Atoms count as bonded within 1.22 times the sum of their covalent radii plus 0.1 Å, and hollows of different stacking aren't told apart. Wavenumbers are with the slab held still, so by the reduced mass the stretch of a bond to one of its atoms is too low, by up to about half where that atom is much the lighter. The layer is held still too, so the stretch of a heavy atom's bond to one of its light atoms can be several times too low. The layer's copies are spectators, and whatever the equation names is added to them. Every structure has that same count, which stay whole on the slab but are arranged anew, and its energy is taken against the layer alone, as its own search arranged it, which needn't be the lowest way. What is added can squeeze the spectators into the rest of a small cell, which can cost more than on a wide face at this coverage. Only a metal atom that is added, bare or in a complex, may bond to spectators, and not if one of its ligands is their like. Any other bond to one counts as another species, and so as another step. Whether such a layer would form, or last at a process's temperature, isn't tested here. Each reactant and product is at its lowest found, in a cell of its own with the whole layer. But RhCl(CO)2* was sought by landing the free molecule, so a lower form may lie behind a barrier. A path may pass through such a form, and the values still count from the given one.", "the_layer_alone_in_rev-vdW-DF2": {"copies_by_their_bonds": {"C to 1 Rh": 3, "C to 3 Rh": 3}}, "search": "The learned potential PET-MAD began 18 scans and 40 guesses with the bonds half made, tried tops in 64 further arrangements of the spectators, and refined the lowest. DFT tried 3 of its lowest paths, and a lower one may exist. Moves between sites, of the spectators too, are taken to be faster than the step.", "known_errors": ["Against 15 barriers of small molecules on Ru, Rh, Ir and NiAl, derived from measurements (three are those of functionals that match molecular beams, one of them RPBE), the mean absolute error was 0.41 eV (46% of the mean size) in rev-vdW-DF2, 0.50 (55%) in r²SCAN+rVV10, 0.35 (39%) in optB88-vdW and 0.16 (18%) in RPBE. On average rev-vdW-DF2 put the 7 from the gas 0.56 eV (77%) too low, the 5 splittings on the surface 0.29 eV (31%) too low and the 3 recombinations 0.28 eV (22%) too high. In rev-vdW-DF2, 29 differences between them of over 0.2 eV (0.87 on average) were 58% off, and 86% had the right sign. So rev-vdW-DF2 missed our pass mark (0.2 eV and 25%, with differences under 50% off and 85% right in sign). RPBE met it. Trends between faces are barely tested. No measured case had a halogen, a precursor or a large ligand, or was on Mo or a silicide.", "In all 26 whole reactions that were checked against tabulated enthalpies (of metal halides, carbonyls and RuO₄), all four methods put the way from the gaseous precursor to the film too far uphill, by a mean 1.6 to 1.9 eV a molecule (47% to 57% of the mean size). Their spread doesn't show this error, and how it's shared among the steps is unknown.", "That check is of clean faces. Among spectators only two values were checked, water's binding among O on Ru and CO's barrier to burning among O on Rh (with 0.44 of a layer, against the measured 0.5), and the mean absolute error was 0.18 eV (20% of the mean size) in rev-vdW-DF2, 0.33 (37%) in r²SCAN+rVV10, 0.18 (21%) in optB88-vdW and 0.27 (30%) in RPBE. These are too few for a pass.", "A lower arrangement may exist. A fragment that is no step's reactant has seldom had such a start.", "Of 161 random states and tops on covered faces, a search twice as long from another seed found one lower by over 0.1 eV for 29 (18%), by 1.12 eV at most, and only a higher one for 25. It found one for 1 of the 2 that had none.", "In 14 random cases with no spin in the narrower cells, VASP's r²SCAN+rVV10 gave the saddles' heights over their two ends within 0.008 eV of this program's on average (1.0% of their mean size), and 0.04 eV at worst."], "outcome": "The top is a saddle that was converged on DFT's forces, with a negative curvature along its mode. DFT relaxations from its two sides gave the structures before and after it. Those could stop at 0.05 eV/Å, so either may be a shelf and no true minimum.", "top_above_the_reactants_eV": {"covered": {"rev-vdW-DF2": 0.38, "r²SCAN+rVV10": 0.34, "optB88-vdW": 0.29, "RPBE": 0.59, "range": "0.30 eV, 75% of their mean size (0.09 eV without RPBE)"}, "clean": {"rev-vdW-DF2": 0.29, "r²SCAN+rVV10": 0.31, "optB88-vdW": 0.27, "RPBE": 0.26}}, "top_above_the_free_molecule_eV": {"covered": {"rev-vdW-DF2": -2.75, "r²SCAN+rVV10": -3.24, "optB88-vdW": -2.84, "RPBE": -0.41, "range": "2.83 eV, 123% of their mean size (0.49 eV without RPBE)", "signs": "agree"}, "clean": {"rev-vdW-DF2": -3.29, "r²SCAN+rVV10": -3.82, "optB88-vdW": -3.26, "RPBE": -1.66}}, "rise_of_the_top_from_the_clean_face_eV": {"rev-vdW-DF2": 0.54, "r²SCAN+rVV10": 0.58, "optB88-vdW": 0.42, "RPBE": 1.25, "range": "0.83 eV, 119% of their mean size (0.16 eV without RPBE)", "signs": "agree"}, "rates": {"about": "By transition-state theory, at kT/h over the highest in free energy of the top and the two sides, with no tunnelling, diffusion or count of equivalent paths. Where two fragments meet, a constant is per site, and is to be multiplied by both coverages. The adsorbate's atoms vibrate harmonically on a rigid slab, with imaginary modes and those under 50 cm⁻¹ raised to that, which understates the entropy of what is loosely bound. They leave out the layer's own vibrations and the entropy of its arrangements. The products apart have no energy here, so no rise to them is counted.", "°C": [200, 300, 400], "forward": {"rev-vdW-DF2_zero_point_change_to_the_top_eV": -0.04, "rev-vdW-DF2_prefactor_over_the_top_at_300_°C_per_s": "2.3e+12", "log10_rate_constant_per_s": {"rev-vdW-DF2": [8.7, 9.4, 9.9], "r²SCAN+rVV10": [9.1, 9.7, 10.1], "optB88-vdW": [9.6, 10.2, 10.5], "RPBE": [6.5, 7.6, 8.3], "range": [3.1, 2.6, 2.2], "range_without_RPBE": [0.9, 0.8, 0.6]}}, "from_the_gas": {"about": "Of an ideal gas that is trapped at every collision, and then either leaves or takes this step, on 15 sites a nm². It assumes a free way to where the path begins, which may be a ready hole in the layer, so the real chance may be orders of magnitude lower.", "collisions_per_site_and_s_at_10_Pa": [5800.0, 5300.0, 4900.0], "log10_chance_per_collision_if_the_way_in_is_free": {"rev-vdW-DF2": [0.0, 0.0, 0.0], "r²SCAN+rVV10": [0.0, 0.0, 0.0], "optB88-vdW": [0.0, 0.0, 0.0], "RPBE": [-2.0, -2.7, -3.1], "range": [2.0, 2.7, 3.1], "range_without_RPBE": [0.0, 0.0, 0.0]}}}, "in_rev-vdW-DF2": {"apart": {"RhCl(CO)2*": "Rh to 3 Rh; C to 1 Rh; Cl to 1 Rh"}, "along_the_path": {"before": {"eV_against_the_top_on_the_structures_mesh": -0.15, "parting_Rh1–C2_Å": 2.09, "bonded": "Rh to 3 Rh; C to 2 Rh (×2); Cl to 1 Rh"}, "top": {"eV_against_the_top_on_the_structures_mesh": 0.0, "parting_Rh1–C2_Å": 2.45, "bonded": "Rh to 3 Rh; C to 1 Rh (×2); Cl to 1 Rh"}, "after": {"eV_against_the_top_on_the_structures_mesh": -0.07, "parting_Rh1–C2_Å": 2.99, "bonded": "Rh to 3 Rh; C to 1 Rh (×2); Cl to 1 Rh"}}, "at_the_top": {"bonds_to_the_slab_Å": {"Rh1–Rh(s)": [2.52, 2.63, 2.64], "C2–Rh(s)": [1.88], "C4–Rh(s)": [2.01], "Cl6–Rh(s)": [2.5]}, "own_bonds_Å": {"Rh1–C2": 2.45, "C2–O3": 1.18, "Rh1–C4": 1.94, "C4–O5": 1.19, "Rh1–Cl6": 2.34}, "bader_charge_e": -0.73, "bader_charges_e": {"Rh1": 0.31, "C2": 0.87, "O3": -1.11, "C4": 0.75, "O5": -1.1, "Cl6": -0.45}, "work_function_eV": {"the_layer_alone": 4.39, "with_it": 5.13}, "wavenumbers_cm-1": "153i 82 92 102 114 117 143 179 201 218 288 329 378 384 410 506 1716 1810", "to_the_nearest_spectators_Å": ["C4–H(l) 2.53", "O5–H(l) 2.64", "Cl6–H(l) 2.65"], "structure_Å": "Rh1 0.00 0.00 1.93; C2 2.00 -1.40 1.82; O3 2.06 -1.41 2.99; C4 -1.09 -1.60 1.81; O5 -1.78 -2.10 2.65; Cl6 0.07 2.30 2.37; Rh(s) -0.23 -1.80 0.01; Rh(s) -1.48 0.57 -0.17; Rh(s) 1.19 0.60 -0.21; Rh(s) 2.50 -1.74 0.04; Rh(s) -0.17 2.89 -0.05; H(l) 0.19 -3.68 2.45; H(l) -4.38 -2.42 2.33; H(l) -1.83 4.15 2.40"}}, "doubts": ["The barrier to getting through the layer from the gas has no estimate here, and may be what limits this step."], "run_times": ["a search for a fragment's layers with the learned potential PET-MAD (120 atoms): 3,478 s on 16 vCPUs (AMD EPYC).", "anneals by molecular dynamics, and relaxations with a learned potential, and not DFT (88 atoms): 118 s on one shared H100.", "relaxations with a learned potential, and not DFT (88 atoms): 1 s on one shared H100.", "rev-vdW-DF2 relaxation of a slab in our DFT code, 5 runs (88 atoms): 44 to 245 s each on 16 vCPUs (AMD EPYC, Intel Xeon).", "rev-vdW-DF2 single point on a slab in our DFT code, with a search for lower electronic states, 3 runs (88 to 94 atoms): 54 to 309 s each on 16 vCPUs (AMD EPYC, Intel Xeon).", "a search for a fragment's poses with the learned potential PET-MAD (70 atoms): 605 s on 16 vCPUs (AMD EPYC).", "a search for a step's saddles with the learned potential PET-MAD, 2 runs (70 to 94 atoms): 516 to 1,559 s each on 16 vCPUs (AMD EPYC, Intel Xeon).", "a search for a fragment's poses among spectators with the learned potential PET-MAD (94 atoms): 643 s on 16 vCPUs (Intel Xeon).", "rev-vdW-DF2 search for a saddle and its ends in our DFT code, with the learned potential PET-MAD choosing the steps (94 atoms): 1,419 s on 16 vCPUs (Intel Xeon).", "r²SCAN+rVV10 single point on a slab in our DFT code, with a search for lower electronic states, 2 runs (88 to 94 atoms): 137 to 432 s each on 16 vCPUs (AMD EPYC, Intel Xeon).", "optB88-vdW single point on a slab in our DFT code, with a search for lower electronic states, 2 runs (88 to 94 atoms): 41 to 149 s each on 16 vCPUs (AMD EPYC, Intel Xeon).", "RPBE single point on a slab in our DFT code, with a search for lower electronic states, 2 runs (88 to 94 atoms): 28 to 68 s each on 16 vCPUs (AMD EPYC).", "rev-vdW-DF2 force constants of an adsorbate by finite differences in our DFT code (94 atoms): 464 s on 16 vCPUs (AMD EPYC)."]}